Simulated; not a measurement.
{"formula": "LiMg2RuH7", "space_group": "P6_3/mmc", "property": "point defect", "of": {"defect": "Li on Mg's site"}, "method": {"name": "HSE06 supercell at one k-point, with the atoms held where r²SCAN left them after a search in PBEsol, and corrected for its size", "program": "VASP 6.6.1, with our DFT code for the band gap and the permittivities, and pydefect 0.10.1 for the correction"}, "notes": ["Charges from +3 to −1 were calculated, in a supercell of 88 atoms whose images lie 9.4 Å apart. There, at one mean-value k-point, away from Γ, VASP relaxed 16 defect structures with PBEsol, and then, with r²SCAN, the best at each charge that the defect held. A relaxation stops, often at its first step in the second functional, once it is predicted to gain under 4 meV more in the first or 8 meV in the second, and that gain is counted. One that runs out of steps may have up to 50 meV left. The size correction (after Kumagai and Oba) uses a static permittivity of 6 to 22 by axis.", "VASP then ran HSE06 on six of the defect's structures and on the perfect cell, with the atoms held. Those are the states that were stable in r²SCAN or might become so, and the hybrid hasn't tested any other charge. The valence-band top is the perfect cell's highest level, moved by r²SCAN's step from its k-point to the true top, and the gap of 4.5 eV is HSE06's by our DFT code.", "This Li has no valence electron left to give once the defect's charge is −1, so at +1 and +3 the further holes are on the host's atoms. Only the nearest neighbours are listed, so longer bonds may be left out.", "In such a compound of Ru, HSE06's gap may be too wide as well as too narrow, and the levels' depths err with it.", "The remaining notes are on the crystal's structure and ground state.", "The gap in r²SCAN is typically 20 to 30% too narrow, by our tests."], "structure": {"cell": {"a": 4.676, "c": 10.605}, "sites": [["Li", "2b", 0, 0, 0.25], ["Mg", "4f", "1/3", "2/3", 0.0755], ["Ru", "2a", 0, 0, 0], ["H", "2c", "1/3", "2/3", 0.25], ["H", "12k", 0.1658, 0.3316, 0.5951]], "relaxed_in": "r²SCAN", "starting_structure": "a measured one, of the deuterated compound, from the Crystallography Open Database"}, "values": {"host_band_gap_eV": 4.54, "stable_charges": [3, 1, -1], "transition_levels": [{"charges": "+3/+1", "above_valence_band_eV": 1.74, "below_conduction_band_eV": 2.8}, {"charges": "+1/-1", "above_valence_band_eV": 2.43, "below_conduction_band_eV": 2.12}]}, "ground_state": {"method": "r²SCAN", "program": "our DFT code", "energy_above_hull_meV_per_atom": 0, "magnetic_order": "none"}, "notes_on_the_results": {"notes": ["As the Fermi level rises through the gap, the defect's charge goes from +3 to +1, then −1. (+3/+1) lies 1.74 eV above the valence-band top and 2.80 eV below the conduction-band bottom. It takes more than one electron at once (negative U), and there the charge +2 lies 0.48 eV higher. (+1/−1) lies 2.43 eV above the valence-band top and 2.12 eV below the conduction-band bottom. It takes more than one electron at once (negative U), and there the charge 0 lies 1.40 eV higher.", "Counting from the valence-band top, the study from r²SCAN's energies, in the same gap, has (+3/+1) at 1.78 eV; (+1/−1) at 2.45 eV.", "At a charge of −1, it has 4 H at 1.86 to 2.26 Å, where Mg had 4 H at 1.85 to 2.26 Å. At a charge of +1, it has 8 H at 1.99 to 2.32 Å, where Mg had 5 H at 1.85 to 2.35 Å, and lies 0.4 Å off the site, and one H atom has moved 2.1 Å off its site. At a charge of +3, it has 6 H at 1.98 to 2.20 Å, where Mg had 2 H at 1.85 to 2.35 Å (of which 1 H is now 3.69 Å away), and lies 0.5 Å off the site, and one H atom has moved 2.1 Å away from the defect's site."], "on_the_method": {"known_error": "This sort of defect wasn't checked systematically, but donors' levels deeper than 0.1 eV were 0.3 eV from measured ones on average, and anion vacancies' 0.5 eV."}}, "run_times": {"this_property": ["Our DFT code, r²SCAN single point (22 atoms, 75 k-points): 7 s on 4 vCPUs (Intel Xeon).", "Our DFT code, HSE06 single point with band energies (22 atoms, 32 k-points, bands at 1 k-point): 15 s on 16 vCPUs (Intel Xeon).", "Our DFT code, r²SCAN single point with band energies (22 atoms, 108 k-points, bands at 4 k-points): 9 s on 4 vCPUs (Intel Xeon).", "Our DFT code, r²SCAN DFPT Γ-point phonons, permittivity and Born charges with their ground state (22 atoms, 75 k-points, further k-points of its own for the field's response): 27 s on 16 vCPUs (AMD EPYC).", "pydefect, finite-size charge corrections, 25 runs: 2 to 5 s each on 4 vCPUs, summing to 78 s.", "Its runs, timed or not, include those on the perfect crystal, and the semilocal search for the defect's structures."]}}